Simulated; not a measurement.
{"formula": "FeCo8Ir2", "space_group": "C2/m", "property": "relaxed structure and formation energy", "method": {"name": "r²SCAN", "program": "dft", "known_error": "On magnetic metals in our tests, it missed measured formation enthalpies by 0.08 eV per atom and volumes by 2% on average. Its competing phases and elements may have used any of our builds. Put on one zero, their energies agreed within 0.13 meV per atom in nine of ten, but about one magnetic run in fifty ended in another state."}, "notes": ["A learned potential took the relaxation's first steps, and DFT finished it. No distortion of lower symmetry was looked for, except any that an order of spins or orbitals brings, so the crystal may be unstable against one.", "The values with spin–orbit coupling rest on a further run, with no atom moved and the spins started along c. All the others leave it out.", "The hull is built from a list of measured and predicted phases of these elements, in the same method. Most of those were relaxed by a learned potential and then loosely by DFT, which in a few left the potential's cell as it was.", "In our tests the cohesive energies of 22 transition metals missed by 0.4 eV per atom on average, and a compound carries its elements' errors in proportion.", "The states at the Fermi level are averaged over about 0.1 eV.", "A label such as Co1 counts that element's sites, in the structure's order.", "The formation energy is relative to ferromagnetic bcc Fe, ferromagnetic fcc Co (lower in r²SCAN than its usual form) and fcc Ir.", "Our list of phases has no other structure of this formula, so none was compared.", "r²SCAN puts the magnetic metals Cr, Fe and Co too low in energy beside many of their compounds, so one that has been made can seem unstable, most of all where that element is among its competing phases. In our tests, the formation energies of CoSb, Co₂P, Zr₂Co, HfCo₂, FeGe, FeSi and Cr₃Si lay about 0.1 to 0.2 eV per atom above measured ones, but those of Pt's alloys with Cr or Fe (CrPt₃, FePt, FePt₃ and Fe₃Pt) lay about as far below.", "r²SCAN can give a metal moments that are too large, or that the real one lacks, and can choose the wrong order."], "values": {"formation_energy_eV_per_atom": 0.02, "energy_above_hull_meV_per_atom": 64, "cohesive_energy_eV_per_atom": 5.14, "band_gap_eV": 0.0, "states_at_fermi_level_per_eV_per_atom": 0.75, "unenhanced_sommerfeld_coefficient_mJ_per_K2_per_mol_of_atoms": 1.78, "density_g_per_cm3": 11.72, "volume_Å3_per_atom": 11.74, "magnetic_order": "ferromagnetic", "kind_of_order_is_decided_in_this_method": true, "net_moment_μB_per_formula_unit": 19.39, "formation_energy_with_spin_orbit_eV_per_atom": 0.018, "band_gap_with_spin_orbit_eV": 0.0, "states_at_fermi_level_with_spin_orbit_per_eV_per_atom": 0.75, "dimensions_of_bonding": 3, "is_polar": false, "nearest_neighbours_Å": {"Co–Co": 2.43, "Co–Ir": 2.51, "Fe–Co": 2.51}, "neighbours": {"Fe": "12 Co (6 at 2.51, 2 at 2.54 and 4 at 2.57 Å) [cuboctahedron]", "Co1": "8 Co at 2.43 to 2.60 Å, 1 Fe at 2.54 Å and 3 Ir (2 at 2.58 and 1 at 2.65 Å) [cuboctahedron]", "Co2": "3 Ir (1 at 2.51 and 2 at 2.54 Å), 1 Fe at 2.51 Å and 8 Co at 2.53 to 2.61 Å [cuboctahedron]", "Co3": "2 Fe at 2.51 Å, 7 Co at 2.52 to 2.61 Å and 3 Ir (2 at 2.58 and 1 at 2.64 Å) [cuboctahedron]", "Co4": "9 Co (3 at 2.50, 4 at 2.52 and 2 at 2.54 Å), 1 Ir at 2.51 Å and 2 Fe at 2.57 Å [cuboctahedron]", "Ir": "10 Co at 2.51 to 2.65 Å and 2 Ir at 2.65 Å [cuboctahedron]"}, "shortest_distances_of_other_pairs_Å": {"Fe–Ir": 3.58, "Fe–Fe": 3.62}, "lowest_mixture_of_other_formulas": [{"formula": "Co", "share_of_atoms": 0.641}, {"formula": "FeIr7", "space_group": "Fm-3m", "share_of_atoms": 0.208, "formation_energy_eV_per_atom": -0.071, "structure_is_from": "Alexandria"}, {"formula": "Fe3Co4", "space_group": "I4/mmm", "share_of_atoms": 0.151, "formation_energy_eV_per_atom": -0.189, "structure_is_from": "Alexandria"}], "energy_above_that_mixture_meV_per_atom": 64}, "structure": {"cell": {"a": 12.96, "b": 3.623, "c": 5.718, "beta": 105.81}, "sites": [["Fe", "2a", 0, 0, 0], ["Co", "4i", 0.0865, 0, 0.4563], ["Co", "4i", 0.179, 0, 0.91], ["Co", "4i", 0.3673, 0, 0.8261], ["Co", "4i", 0.4558, 0, 0.2765], ["Ir", "4i", 0.2741, 0, 0.3546]], "relaxed_in": "r²SCAN", "before_relaxation": {"source": "a calculated one from the Alexandria database", "space_group": "C2/m", "cell": {"a": 12.99, "b": 3.621, "c": 5.726, "beta": 105.74}, "sites": [["Fe", "2a", 0, 0, 0], ["Co", "4i", 0.0858, 0, 0.4557], ["Co", "4i", 0.1789, 0, 0.9107], ["Co", "4i", 0.3676, 0, 0.8265], ["Co", "4i", 0.4566, 0, 0.2747], ["Ir", "4i", 0.2739, 0, 0.3551]]}}, "run_times": {"relaxation_and_ground_state": ["The learned potential PET-OMat, first guess at the structure, which DFT may not use (11 atoms): 9 s on 4 vCPUs (AMD EPYC).", "r²SCAN single point, 2 runs (11 atoms): 20 s (405 k-points, light settings) and 24 s (80 k-points, spin-polarised) on 4 vCPUs.", "r²SCAN single point, 51 runs (spin-polarised): from 12 s (11 atoms, 432 k-points, light settings) to 1.7 min (44 atoms, 140 k-points, light settings) on 16 vCPUs, summing to 25 min.", "r²SCAN relaxation, 5 runs (spin-polarised): from 25 s (11 atoms, 336 k-points, 6 steps) to 2.4 min (44 atoms, 80 k-points, 6 steps) on 16 vCPUs (AMD EPYC), summing to 5.0 min.", "r²SCAN single point with band energies, 2 runs (11 atoms, 800 k-points, spin-polarised): 42 s (bands at 251 k-points) and 45 s (bands at 250 k-points) on 16 vCPUs (AMD EPYC).", "r²SCAN single point with density of states (11 atoms, 196 k-points, 1,568-point k-mesh for the density of states, spin-polarised): 24 s on 16 vCPUs (AMD EPYC).", "r²SCAN+SOC single point with density of states (11 atoms, 196 k-points, 1,568-point k-mesh for the density of states): 99 s on 16 vCPUs (AMD EPYC).", "Together these used 8.9 vCPU-hours."]}}